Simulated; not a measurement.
{"formula": "BaGe2O5", "space_group": "Cmce", "property": "band gap under pressure", "method": {"name": "r²SCAN, from cells of slightly less and more volume with the shape and atoms relaxed, at 0 K", "program": "dft", "known_error": "In our tests of r²SCAN on nine mostly stiff crystals without moments, the gap's dE/d ln V was on average 1.0 eV from the measured one and its dE/dP 7 meV per GPa, though a soft crystal's error per GPa can be many times that."}, "notes": ["The remaining notes are on the crystal's structure and ground state.", "The measured crystal that matches it was made under high pressure, and may be only metastable at normal pressure.", "The gap in r²SCAN is typically 20 to 30% too narrow, by our tests."], "structure": {"cell": {"a": 5.546, "b": 9.874, "c": 14.358}, "sites": [["Ba", "8f", 0, 0.1627, 0.0807], ["Ge", "8f", 0, -0.0043, 0.3591], ["Ge", "8f", 0, 0.1723, 0.8176], ["O", "8e", 0.25, 0.2535, 0.25], ["O", "8f", 0, -0.0057, 0.2386], ["O", "8f", 0, 0.1674, 0.3989], ["O", "16g", 0.2437, 0.0905, 0.9063]], "relaxed_in": "r²SCAN", "starting_structure": "a measured one from the Crystallography Open Database"}, "values": {"gap_slope_with_pressure_meV_per_GPa": 43.7, "gap_slope_with_log_volume_eV": -4.61, "least_direct_gap_slope_with_log_volume_eV": -4.61, "hydrostatic_bulk_modulus_GPa": 106}, "ground_state": {"method": "r²SCAN", "program": "dft", "energy_above_hull_meV_per_atom": 29, "band_gap_eV": 2.77, "magnetic_order": "none"}, "notes_on_the_results": {"notes": ["With 2% less and more volume (steps of 0.02 in ln V), and the shape and atoms relaxed, the pressure changes by +2.28 and −1.95 GPa, which is a bulk modulus of 106 GPa. Each 1% of volume changes a by 0.18%, b by 0.23% and c by 0.60%.", "The r²SCAN gap changes by +96 meV when squeezed and by −89 meV when stretched, so dE/d ln V is −4.61 eV and dE/dP is 43.7 meV per GPa.", "The gap stays direct, so the least direct gap has nearly the same slope."]}, "run_times": {"this_property": ["r²SCAN relaxation in a fixed cell, 6 runs (32 atoms, 147 k-points): from 25 s (3 steps) to 3.2 min (8 steps) on 16 vCPUs (AMD EPYC), summing to 8.1 min.", "r²SCAN single point with band energies, 3 runs (32 atoms, bands at 33 k-points): from 18 s (32 k-points) to 21 s (24 k-points) on 16 vCPUs, summing to 58 s.", "Together these used 2.4 vCPU-hours."]}}